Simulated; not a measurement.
{"formula": "CaMgAg", "space_group": "P-62m", "property": "relaxed structure and formation energy", "method": {"name": "r²SCAN", "program": "dft", "known_error": "On alloys and other crystals with few anions or none in our tests, it missed measured formation enthalpies by 0.05 eV per atom and volumes by 1.5% on average. Its competing phases and elements may have used any of our builds. Put on one zero, their energies agreed within 0.13 meV per atom in nine of ten, but about one magnetic run in fifty ended in another state."}, "notes": ["A learned potential took the relaxation's first steps, and DFT finished it. No distortion of lower symmetry was looked for, except any that an order of spins or orbitals brings, so the crystal may be unstable against one.", "The hull is built from a list of measured and predicted phases of these elements, in the same method. Most of those were relaxed by a learned potential and then loosely by DFT, which in a few left the potential's cell as it was.", "In our tests the cohesive energies of 22 transition metals missed by 0.4 eV per atom on average, and a compound carries its elements' errors in proportion.", "The states at the Fermi level are averaged over about 0.1 eV.", "A label such as Ag1 counts that element's sites, in the structure's order.", "The formation energy is relative to fcc Ca, hcp Mg and fcc Ag."], "structure": {"cell": {"a": 7.651, "c": 4.414}, "sites": [["Ca", "3f", 0.4118, 0, 0], ["Mg", "3g", 0.7574, 0, 0.5], ["Ag", "1a", 0, 0, 0], ["Ag", "2d", "1/3", "2/3", 0.5]], "relaxed_in": "r²SCAN", "before_relaxation": {"source": "a calculated one from the Open Quantum Materials Database", "space_group": "P-62m", "cell": {"a": 7.599, "c": 4.447}, "sites": [["Ca", "3f", 0.4151, 0, 0], ["Mg", "3g", 0.757, 0, 0.5], ["Ag", "1a", 0, 0, 0], ["Ag", "2d", "1/3", "2/3", 0.5]]}}, "values": {"formation_energy_eV_per_atom": -0.259, "energy_above_hull_meV_per_atom": 9, "cohesive_energy_eV_per_atom": 2.48, "band_gap_eV": 0.0, "states_at_fermi_level_per_eV_per_atom": 0.52, "unenhanced_sommerfeld_coefficient_mJ_per_K2_per_mol_of_atoms": 1.23, "density_g_per_cm3": 3.83, "volume_Å3_per_atom": 24.87, "magnetic_order": "none", "dimensions_of_bonding": 3, "is_polar": false, "nearest_neighbours_Å": {"Mg–Ag": 2.88, "Ca–Ag": 3.15}, "neighbours": {"Ca": "5 Ag (1 at 3.15 and 4 at 3.19 Å) and 6 Mg (2 at 3.44 and 4 at 3.52 Å)", "Mg": "4 Ag (2 at 2.88 and 2 at 2.96 Å), 2 Mg at 3.22 Å and 6 Ca (2 at 3.44 and 4 at 3.52 Å)", "Ag1": "6 Mg at 2.88 Å and 3 Ca at 3.15 Å", "Ag2": "3 Mg at 2.96 Å and 6 Ca at 3.19 Å"}, "lowest_mixture_of_other_formulas": [{"formula": "Ca2Mg3Ag2", "space_group": "C2/m", "share_of_atoms": 0.778, "formation_energy_eV_per_atom": -0.233, "structure_is_from": "Alexandria"}, {"formula": "CaAg", "space_group": "Cmcm", "share_of_atoms": 0.222, "formation_energy_eV_per_atom": -0.306, "structure_is_from": "the Materials Project"}], "energy_above_that_mixture_meV_per_atom": -9}, "notes_on_the_results": {"notes": ["The crystal lies 9 meV per atom above another structure of this formula, one from OQMD in space group Pnma. That structure has a formation energy of −0.267 eV per atom and 24.8 Å³ per atom, and is listed with 12 atoms in its primitive cell. On its own mesh of k-points, that structure's gap is zero in r²SCAN.", "No lower state came from starting with parallel or opposed spins."]}, "run_times": {"relaxation_and_ground_state": ["The learned potential PET-MAD, first guess at the structure, which DFT may not use (9 atoms): 13 s on 4 vCPUs (AMD EPYC).", "r²SCAN single point, 10 runs: from 15 s (9 atoms, 54 k-points, spin-polarised) to 62 s (9 atoms, 200 k-points, spin-polarised, light settings) on 4 vCPUs, summing to 5.3 min.", "r²SCAN single point, 3 runs (18 atoms, spin-polarised, light settings): from 30 s (100 k-points) to 32 s (180 k-points) on 16 vCPUs, summing to 94 s.", "r²SCAN relaxation (9 atoms, 225 k-points, 5 steps): 23 s on 4 vCPUs (AMD EPYC).", "r²SCAN relaxation (9 atoms, 588 k-points, 6 steps): 17 s on 16 vCPUs (AMD EPYC).", "r²SCAN single point with band energies (9 atoms, 225 k-points, bands at 116 k-points): 10 s on 16 vCPUs (AMD EPYC).", "Together these used 56 vCPU-minutes."]}}